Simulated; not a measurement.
{"formula": "CsPm3F10", "space_group": "Fm-3m", "property": "refractive index and optical absorption", "method": {"name": "r²SCAN by independent particles, moved to HSE06's gap, without excitons, local fields, phonons or spin–orbit coupling", "program": "our DFT code", "known_error": "We have no test with 4f electrons held in the core, and in our tests on 54 other crystals with direct gaps over 1.2 eV, it missed the refractive index measured below the gap by 3% on average."}, "notes": ["The 4f electrons of Pm are held in the core, so every transition from or to them is missing, and the real crystal can absorb light below these onsets.", "The onsets rest on HSE06's gap, which is too narrow in such halides, and leave out excitons, which lower a real edge and so take back part of that error. In our tests on five, that gap lay from 1.5 eV under the measured edge of absorption to 0.3 above it.", "The remaining notes are on the crystal's structure and ground state.", "Pm is calculated as trivalent, with its 4f electrons held in the core, so their moment and levels are left out. Its PAW file is pslibrary's, regenerated with an added f projector that was set by agreement with VASP.", "The gap in r²SCAN is usually too narrow, but the 4f levels that are left out, above all Pr's and Tb's, can really lie inside a wide gap, and make the real one narrower still."], "values": {"refractive_index_at_long_wavelengths": 1.55, "electronic_permittivity": 2.4, "refractive_index_at_589_nm": 1.56, "abbe_number": 94, "onset_of_direct_absorption_at_1_per_μm_eV": 9.26, "onset_above_band_gap_eV": 0.13, "onset_of_direct_absorption_at_10_per_μm_eV": 9.49, "direct_absorption_at_589_nm_per_μm": 0, "efficiency_of_an_ideal_solar_cell_0.5_μm_thick_by_direct_absorption_percent": 0.0}, "structure": {"cell": {"a": 12.039}, "sites": [["Cs", "8c", 0.25, 0.25, 0.25], ["Pm", "24e", 0.2604, 0, 0], ["F", "32f", 0.391, 0.391, 0.391], ["F", "48h", 0, 0.1652, 0.1652]], "relaxed_in": "r²SCAN", "starting_structure": "a calculated one from the Alexandria database"}, "ground_state": {"method": "r²SCAN", "program": "our DFT code", "energy_above_hull_meV_per_atom": 0, "magnetic_order_without_4f_moments": "none"}, "notes_on_the_results": {"notes": ["Every transition is moved up by 1.51 eV, which makes the least direct gap 9.13 eV, as in HSE06. That is also its band gap.", "The transition across r²SCAN's least direct gap, at Γ, is forbidden or nearly so: its Kane energy 2|p|²/m is under 0.01 eV. The first transition at that point whose mean Kane energy is 1 eV or more lies 0.13 eV higher.", "Up to 16 eV, the mean ε₂, smoothed by 0.1 eV, has peaks of 0.25 at 9.5 eV and 4.4 at 13.1 eV."]}, "run_times": {"this_property": ["Our DFT code, HSE06 single point with band energies (28 atoms, 16 k-points, bands at 2 k-points): 1.8 min on 16 vCPUs (Intel Xeon).", "Our DFT code, r²SCAN single point with independent-particle optics (28 atoms, 4×4×4 k-mesh, 252 bands, k·p interpolation between the k-points): 2.1 min on 4 vCPUs (Intel Xeon).", "Our DFT code, r²SCAN single point with independent-particle optics (28 atoms, 4×4×4 k-mesh, 1 k-point for the optics, 102 empty bands): 42 s on 4 vCPUs (Intel Xeon).", "Together these used 39 vCPU-minutes."]}}